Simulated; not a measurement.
{"material": "amorphous SiO₂/largely crystalline HfO₂ with an oxide layer of 75% Sr and 25% Al", "family": "dipole layers between amorphous silica and largely crystalline hafnia", "design": {"dopant": "Al", "codopant": "Sr", "share": 75}, "added_cations_1e14_per_cm2": {"Al": 1.81, "Sr": 5.44}, "method": "Learned potentials made this structure. NEP89 quenched the two films, and PET-MAD relaxed them, and then, with every mass set to 25 u, melted the middle of the stack at 5000 K, held it at 3200 K for 4.5 ps, cooled it to 1400 K in 9 ps and then to 100 K, and relaxed it. r²SCAN at 500 eV (PAW, Γ point, dipole correction) then relaxed it for up to 12 steps, towards 0.12 eV/Å. Atoms tagged 0 stayed where the potentials put them, and those tagged 2 moved as one body. The undoped stacks' and crystalline oxides' values were calculated beforehand in the DFT code, with the same PAW files. A threshold shift is the vacuum step of a blank, which is the same stack with a layer of HfO₂, less this stack's.", "check_against_measurements": "This method missed its check: for six elements, differences between mean shifts were 0.32 V off, where 0.25 was allowed and predicting no change gives 0.44. That supports a large change's direction, and not its size. The other quantities are unchecked. Measured with Al alone, in other stacks: +40 mV for each 10¹⁴/cm² (Suarez-Segovia et al., IEEE Electron Device Letters), and +0.12 V for 0.56 nm of its oxide (Zheng et al., IEEE Transactions on Electron Devices, 2022). Measured with Sr alone, in other stacks: the most negative of five caps of unknown dose (Kirsch et al., Applied Physics Letters, 2008), whose shifts were 0.25 to 0.6 V in size (Sivasubramani et al., VLSI Symposium 2007).", "limits": "There is no silicon channel, gate metal or fixed charge, and the layer was put at the interface by hand. The potentials have no explicit long-range electrostatics. PET-MAD's energies favour large dipoles more than r²SCAN's do, so it probably exaggerates differences between layers. The slab's free faces can set its gap. The melt's height is fixed by an assumed volume for each oxide, which the added thickness mostly repeats.", "note": "This is one small glass. Its step scatters from glass to glass by 0.6 to 1.2 V, depending on the layer, so only the mean of many is a prediction. A state's shares are as the DFT code divides it among the atoms, and another division would give other shares.", "zero_of_the_shifts": "The blank only adds HfO₂ to HfO₂, which should shift nothing, yet its vacuum step lies 0.26 ± 0.05 V from that of the stack with no layer, for an unknown cause. So the zero of these shifts is unsure by about that much, and those from the blank were mostly more negative than the measured ones.", "threshold_shift_of_all_cells_V": {"mean": -0.864, "standard_error": 0.083, "cells": 128, "mean_from_the_stack_with_no_layer": -0.599}, "r2SCAN": {"vacuum_step_hafnia_less_silica_eV": -1.519, "slab_gap_eV": 3.781, "highest_filled_state_shares": {"O": 0.95, "Si": 0.02, "Hf": 0.0, "Sr": 0.02, "Al": 0.0}, "lowest_empty_state_shares": {"O": 0.39, "Si": 0.0, "Hf": 0.6, "Sr": 0.0, "Al": 0.0}, "threshold_shift_V": 0.751, "largest_force_left_eV_per_angstrom": 0.089, "dopants": {"Al": {"effective_coordination_number": 4.33, "oxygen_bond_angstrom": 1.789, "share_of_its_oxygens_on_Si": 0.56, "share_of_its_oxygens_on_Hf": 0.56}, "Sr": {"effective_coordination_number": 4.96, "oxygen_bond_angstrom": 2.57, "share_of_its_oxygens_on_Si": 0.52, "share_of_its_oxygens_on_Hf": 0.64}}, "Si_O_Si_bridges": 40, "oxygens_on_one_Si": 16, "O_O_bonds": 0}, "structure_from_the_learned_potentials": {"cell_angstrom": [10.5, 10.5, 29.0], "elements": "O Si Si O O Si Si O O Si O O O O O O Si Si O O O O O Si O O O O O Si O O Si Si Si O O O O O Si O Si O O Si O Si O O O O O O Si Si Si O Si O Si O O O O O Si Si Si O O O O O Hf O O O O O Hf O Hf O Hf O O O O Hf O O O O O Hf O Hf Hf O Hf O O Hf Hf O O O O Hf O O Hf O O Hf Hf O Hf Hf O Hf Hf O O O Hf O O O O Hf O Hf O O Hf Hf O O O O O O O O O O O Sr Sr Al Sr Sr O O Al Sr Sr O O", "tags": "10001001011011011111001100001111101001110010110010011001110010110010011122221221212122121122222112222121121211221221121211111121211221122211111111111111111111111", "positions_angstrom": [[0.607, 3.687, 10.66], [0.858, 0.258, 6.553], [0.683, 7.931, 6.205], [0.767, 7.976, 7.836], [7.76, 9.516, 14.227], [5.648, 7.048, 6.46], [1.409, 3.101, 6.618], [5.23, 7.959, 11.907], [6.904, 7.275, 5.408], [7.634, 0.112, 13.052], [2.806, 7.646, 12.493], [8.52, 2.298, 8.081], [6.38, 10.411, 11.96], [7.555, 1.594, 13.61], [2.857, 6.079, 7.925], [10.02, 9.388, 9.752], [3.986, 8.786, 12.573], [3.224, 9.088, 15.254], [8.354, 7.891, 11.105], [2.121, 9.169, 9.977], [10.346, 3.455, 6.36], [1.143, 9.414, 5.671], [2.313, 7.726, 15.143], [9.53, 8.978, 11.237], [4.306, 6.373, 5.804], [8.108, 4.556, 6.859], [7.948, 8.412, 7.492], [8.141, 2.042, 5.608], [4.085, 10.289, 18.744], [7.779, 2.677, 9.482], [9.309, 5.481, 11.433], [1.704, 6.466, 10.395], [5.154, 6.41, 11.4], [8.178, 8.204, 5.872], [6.071, 0.161, 10.392], [1.36, 10.481, 8.076], [1.685, 6.778, 5.677], [2.33, 1.758, 10.548], [6.544, 9.382, 9.51], [9.904, 3.683, 13.156], [8.206, 0.493, 6.161], [6.148, 6.028, 7.608], [9.774, 3.918, 11.559], [6.993, 0.261, 7.256], [3.424, 10.198, 12.116], [1.414, 7.048, 11.902], [1.627, 2.932, 8.205], [8.802, 3.104, 6.684], [0.279, 8.23, 12.023], [5.395, 8.51, 7.189], [6.852, 3.969, 9.11], [2.295, 10.371, 15.054], [4.368, 6.447, 9.981], [9.749, 0.4, 6.675], [2.838, 5.842, 6.331], [1.828, 3.088, 9.802], [8.158, 6.349, 10.718], [4.399, 5.377, 12.392], [6.639, 9.308, 7.925], [1.596, 1.596, 5.985], [4.501, 1.276, 19.206], [2.412, 4.269, 6.046], [6.685, 5.909, 11.223], [6.889, 1.471, 9.962], [9.667, 7.594, 5.682], [8.064, 9.692, 5.166], [2.953, 5.834, 9.531], [0.899, 9.18, 8.926], [7.376, 5.182, 8.177], [8.318, 6.094, 9.118], [8.693, 3.02, 10.758], [3.015, 4.23, 9.932], [4.633, 6.49, 22.022], [4.303, 8.239, 23.833], [3.154, 9.99, 23.407], [7.112, 4.74, 23.787], [3.255, 4.792, 19.607], [9.556, 8.243, 23.83], [7.154, 9.993, 21.827], [6.56, 3.182, 17.639], [0.491, 1.24, 22.301], [9.083, 10.239, 18.716], [5.747, 4.739, 22.309], [5.924, 6.684, 18.036], [3.157, 2.99, 23.405], [1.86, 4.745, 23.783], [0.527, 6.317, 18.247], [7.16, 6.484, 21.825], [6.026, 4.705, 20.164], [7.314, 9.69, 19.546], [4.63, 2.99, 22.014], [4.629, 9.993, 22.023], [9.882, 6.494, 22.017], [1.858, 1.24, 23.773], [9.555, 4.745, 23.834], [10.198, 8.45, 18.472], [4.166, 8.974, 16.532], [8.41, 6.49, 23.41], [5.745, 1.242, 22.312], [9.553, 1.236, 23.829], [8.409, 2.991, 23.415], [1.143, 2.965, 18.017], [1.905, 2.994, 21.821], [3.144, 5.578, 14.142], [10.183, 5.22, 14.501], [7.161, 2.991, 21.829], [6.413, 9.447, 17.925], [9.881, 2.994, 22.025], [3.414, 1.342, 20.436], [7.237, 3.226, 19.394], [9.875, 9.99, 22.012], [7.114, 8.24, 23.779], [7.029, 6.436, 19.669], [1.905, 9.987, 21.82], [1.909, 6.49, 21.82], [2.271, 3.06, 19.763], [2.11, 6.413, 19.648], [4.3, 1.245, 23.833], [2.333, 9.978, 19.854], [3.157, 6.489, 23.408], [1.478, 5.39, 15.621], [10.435, 1.171, 18.21], [10.116, 4.44, 18.206], [6.057, 1.298, 19.838], [8.392, 5.026, 19.113], [10.209, 1.123, 16.261], [0.496, 4.744, 22.306], [3.097, 3.603, 14.065], [1.862, 8.242, 23.777], [1.136, 5.902, 13.01], [2.962, 6.843, 17.761], [8.408, 9.989, 23.409], [7.111, 1.244, 23.788], [4.662, 8.284, 18.272], [3.29, 8.154, 19.869], [4.302, 4.736, 23.828], [0.495, 8.244, 22.302], [5.743, 8.241, 22.309], [8.442, 7.906, 19.373], [0.885, 1.248, 20.14], [0.78, 8.252, 20.164], [4.66, 5.879, 15.266], [0.735, 4.603, 20.139], [9.081, 2.598, 18.76], [0.126, 8.051, 16.601], [9.584, 4.278, 16.27], [4.423, 8.906, 14.116], [4.582, 0.507, 9.953], [1.175, 9.973, 18.225], [6.589, 7.574, 15.016], [4.228, 2.884, 12.091], [2.982, 0.107, 10.474], [8.078, 2.287, 15.783], [4.607, 4.728, 17.426], [3.883, 2.451, 18.294], [8.909, 6.595, 14.492], [1.573, 6.915, 16.581], [1.926, 2.153, 15.614], [10.325, 9.326, 14.62], [5.968, 8.229, 20.204], [9.051, 10.24, 12.127]]}, "structure_after_r2SCAN": {"cell_angstrom": [10.5, 10.5, 29.0], "elements": "O Si Si O O Si Si O O Si O O O O O O Si Si O O O O O Si O O O O O Si O O Si Si Si O O O O O Si O Si O O Si O Si O O O O O O Si Si Si O Si O Si O O O O O Si Si Si O O O O O Hf O O O O O Hf O Hf O Hf O O O O Hf O O O O O Hf O Hf Hf O Hf O O Hf Hf O O O O Hf O O Hf O O Hf Hf O Hf Hf O Hf Hf O O O Hf O O O O Hf O Hf O O Hf Hf O O O O O O O O O O O Sr Sr Al Sr Sr O O Al Sr Sr O O", "tags": "10001001011011011111001100001111101001110010110010011001110010110010011122221221212122121122222112222121121211221221121211111121211221122211111111111111111111111", "positions_angstrom": [[0.656, 3.65, 10.642], [0.858, 0.258, 6.553], [0.683, 7.931, 6.205], [0.767, 7.976, 7.836], [7.764, 9.509, 14.254], [5.648, 7.048, 6.46], [1.409, 3.101, 6.618], [5.275, 7.893, 11.859], [6.904, 7.275, 5.408], [7.666, 0.052, 13.029], [2.846, 7.614, 12.441], [8.52, 2.298, 8.081], [6.414, 10.328, 11.946], [7.558, 1.566, 13.488], [2.857, 6.079, 7.925], [10.029, 9.37, 9.765], [4.042, 8.719, 12.539], [3.306, 8.804, 15.246], [8.382, 7.836, 11.108], [2.128, 9.158, 9.968], [10.346, 3.455, 6.36], [1.143, 9.414, 5.671], [2.483, 7.391, 15.102], [9.566, 8.909, 11.242], [4.306, 6.373, 5.804], [8.108, 4.556, 6.859], [7.948, 8.412, 7.492], [8.141, 2.042, 5.608], [4.313, 9.818, 18.695], [7.78, 2.673, 9.478], [9.367, 5.438, 11.424], [1.748, 6.414, 10.379], [5.204, 6.35, 11.356], [8.178, 8.204, 5.872], [6.103, 0.129, 10.394], [1.36, 10.481, 8.076], [1.685, 6.778, 5.677], [2.389, 1.728, 10.532], [6.591, 9.369, 9.508], [9.976, 3.584, 13.112], [8.206, 0.493, 6.161], [6.148, 6.028, 7.608], [9.825, 3.872, 11.528], [6.993, 0.261, 7.256], [3.498, 10.149, 12.105], [1.469, 6.974, 11.891], [1.627, 2.932, 8.205], [8.802, 3.104, 6.684], [0.31, 8.138, 12.009], [5.395, 8.51, 7.189], [6.852, 3.969, 9.11], [2.32, 10.048, 15.099], [4.427, 6.4, 9.935], [9.749, 0.4, 6.675], [2.838, 5.842, 6.331], [1.883, 3.058, 9.793], [8.203, 6.296, 10.714], [4.441, 5.294, 12.31], [6.639, 9.308, 7.925], [1.596, 1.596, 5.985], [4.688, 0.826, 19.111], [2.412, 4.269, 6.046], [6.735, 5.837, 11.211], [6.88, 1.487, 10.009], [9.667, 7.594, 5.682], [8.064, 9.692, 5.166], [2.997, 5.796, 9.514], [0.899, 9.18, 8.926], [7.376, 5.182, 8.177], [8.349, 6.068, 9.11], [8.718, 3.008, 10.735], [3.075, 4.19, 9.892], [4.836, 6.024, 21.902], [4.506, 7.774, 23.713], [3.357, 9.524, 23.287], [7.315, 4.274, 23.667], [3.423, 4.345, 19.46], [9.759, 7.777, 23.71], [7.357, 9.528, 21.708], [6.721, 2.785, 17.556], [0.694, 0.775, 22.181], [9.247, 9.812, 18.608], [5.95, 4.274, 22.189], [6.065, 6.208, 17.938], [3.36, 2.524, 23.285], [2.062, 4.28, 23.663], [0.715, 5.894, 18.153], [7.363, 6.018, 21.706], [6.212, 4.252, 20.061], [7.47, 9.234, 19.385], [4.833, 2.524, 21.894], [4.832, 9.527, 21.903], [10.084, 6.028, 21.897], [2.061, 0.775, 23.653], [9.758, 4.28, 23.714], [10.357, 8.023, 18.393], [4.311, 8.612, 16.478], [8.613, 6.025, 23.29], [5.948, 0.777, 22.192], [9.756, 0.77, 23.709], [8.612, 2.526, 23.295], [1.308, 2.527, 17.862], [2.108, 2.528, 21.701], [3.279, 5.356, 14.081], [10.272, 5.095, 14.466], [7.364, 2.525, 21.709], [6.626, 8.897, 17.747], [10.084, 2.529, 21.905], [3.598, 0.891, 20.339], [7.427, 2.787, 19.296], [10.078, 9.525, 21.892], [7.317, 7.774, 23.659], [7.202, 5.984, 19.547], [2.108, 9.522, 21.7], [2.112, 6.024, 21.701], [2.449, 2.601, 19.628], [2.286, 5.964, 19.546], [4.502, 0.779, 23.713], [2.512, 9.538, 19.738], [3.36, 6.024, 23.288], [1.617, 5.058, 15.531], [10.605, 0.738, 18.064], [10.288, 4.024, 18.106], [6.251, 0.846, 19.718], [8.577, 4.584, 19.024], [10.27, 0.741, 16.129], [0.699, 4.279, 22.186], [3.271, 3.382, 13.949], [2.065, 7.777, 23.657], [1.222, 5.81, 12.99], [3.132, 6.442, 17.668], [8.611, 9.524, 23.289], [7.314, 0.779, 23.668], [4.801, 7.802, 18.182], [3.464, 7.702, 19.792], [4.504, 4.27, 23.708], [0.698, 7.778, 22.182], [5.946, 7.776, 22.189], [8.606, 7.462, 19.261], [1.065, 0.809, 20.008], [0.963, 7.802, 20.06], [4.812, 5.63, 15.175], [0.921, 4.139, 20.018], [9.262, 2.171, 18.63], [0.267, 7.638, 16.524], [9.737, 3.984, 16.175], [4.491, 8.786, 14.082], [4.615, 0.472, 9.949], [1.344, 9.537, 18.116], [6.621, 7.548, 15.139], [4.474, 2.768, 11.981], [3.015, 0.071, 10.477], [8.188, 2.012, 15.692], [4.764, 4.281, 17.257], [4.064, 1.996, 18.204], [9.042, 6.512, 14.511], [1.732, 6.545, 16.515], [1.857, 1.917, 15.293], [10.322, 9.02, 14.622], [6.138, 7.776, 20.077], [9.089, 10.156, 12.15]]}, "run_times": ["melt and quench of 2 cells with the learned potential PET-MAD, 64 runs (161 atoms): 2,512 to 5,317 s each on 4 vCPUs (AMD EPYC, Intel Xeon).", "r²SCAN relaxation, 128 runs (161 atoms): 124 to 1,238 s each on 16 vCPUs (AMD EPYC, Intel Xeon).", "HSE06 single point, 4 runs (161 atoms): 548 to 778 s each on 16 vCPUs (AMD EPYC, Intel Xeon)."]}